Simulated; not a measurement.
{"formula": "CsNa2LiCl4", "space_group": "Cmcm", "property": "electric field gradients and quadrupole couplings", "method": {"name": "r²SCAN+rVV10", "program": "dft", "known_error": "In our tests on 74 crystals, 83 quadrupole couplings of various elements lay typically 10% from the measured ones, and within 25% four times in five, though small ones can be far off."}, "notes": ["The gradients are for atoms at rest. Vzz is the tensor's principal value of largest size. A coupling is the size of eQVzz/h, for the isotope's tabulated quadrupole moment Q (Stone, IAEA, INDC(NDS)-0833, 2021). A site's number counts its element's sites in the structure's order.", "The remaining notes are on the crystal's structure and ground state.", "The gap of a halide in r²SCAN+rVV10 is typically 25 to 35% too narrow, by our tests."], "caution": "Some of these results are doubtful; see the notes after them.", "values": {"sites": {"Cs": {"Vzz_1e21_V_per_m2": 4.98, "asymmetry": 0.53, "isotope": "133Cs", "quadrupole_coupling_size_MHz": 0.413, "highest_NQR_line_MHz": 0.086}, "Na": {"Vzz_1e21_V_per_m2": 0.24, "asymmetry": 0.12, "isotope": "23Na", "quadrupole_coupling_size_MHz": 0.593, "highest_NQR_line_MHz": 0.297}, "Li": {"Vzz_1e21_V_per_m2": 0.051, "asymmetry": 0.69, "isotope": "7Li", "quadrupole_coupling_size_MHz": 0.049, "highest_NQR_line_MHz": 0.026}, "Cl1": {"Vzz_1e21_V_per_m2": -1.39, "asymmetry": 0.95, "Vzz_axis": "at 87° to its shortest bond (to Na)", "isotope": "35Cl", "quadrupole_coupling_size_MHz": 2.75, "highest_NQR_line_MHz": 1.57}, "Cl2": {"Vzz_1e21_V_per_m2": 2.16, "asymmetry": 0.53, "Vzz_axis": "along a", "isotope": "35Cl", "quadrupole_coupling_size_MHz": 4.26, "highest_NQR_line_MHz": 2.23}, "Cl3": {"Vzz_1e21_V_per_m2": 1.96, "asymmetry": 0.39, "Vzz_axis": "at 21° to its shortest bond (to Li)", "isotope": "35Cl", "quadrupole_coupling_size_MHz": 3.87, "highest_NQR_line_MHz": 1.98}}}, "structure": {"cell": {"a": 4.096, "b": 14.263, "c": 13.817}, "sites": [["Cs", "4c", 0, 0.1069, 0.25], ["Na", "8f", 0, 0.3701, 0.0471], ["Li", "4c", 0, 0.8346, 0.25], ["Cl", "4a", 0, 0, 0], ["Cl", "4c", 0, 0.4164, 0.25], ["Cl", "8f", 0, 0.254, 0.6115]], "relaxed_in": "r²SCAN+rVV10", "starting_structure": "a calculated one from the Alexandria database"}, "ground_state": {"method": "r²SCAN+rVV10", "program": "dft", "energy_above_hull_meV_per_atom": 20, "magnetic_order": "none"}, "notes_on_the_results": {"notes": ["By Löwdin's projections, Cl1's p orbital along the axis of Vzz holds 1.90 electrons, and the two across it 1.91 each on average; Cl2's p orbital along the axis of Vzz holds 1.88 electrons, and the two across it 1.90 each on average; Cl3's p orbital along the axis of Vzz holds 1.90 electrons, and the two across it 1.89 each on average. These counts move charge from anions to cations, so they compare only between sites with like neighbours, and to about 0.03 electron. In our tests an imbalance of under 0.2 electron followed the gradient poorly.", "Where the asymmetry is near 1, Vzz's sign and axis say little."]}, "run_times": {"this_property": ["r²SCAN+rVV10 single point with electric field gradients (16 atoms, 96 k-points): 9 s on 16 vCPUs (Intel Xeon).", "r²SCAN+rVV10 single point (16 atoms, 96 k-points): 13 s on 16 vCPUs (Intel Xeon).", "Together these used 5.9 vCPU-minutes."]}}